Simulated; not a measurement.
{"formula": "KCu2TiCl8", "space_group": "P-1", "property": "effective masses", "method": {"name": "r²SCAN+U+rVV10 without spin–orbit coupling or phonons, as the bare bands' conductivity masses, averaged over each edge's carriers at 300 K", "program": "The DFT code and BoltzTraP2 26.3.1"}, "notes": ["A carrier's mass is the harmonic mean over directions.", "The distance to the next band is the least at one k-point, among the states within 0.1 eV of the edge.", "The moments are held in their order, which a real crystal may have lost at 300 K. Another order, even of nearly the same energy, can halve or double a heavy mass.", "Values are capped at 50 mₑ. A heavier mass is only rough, and the interpolation's noise can make it far too light.", "These masses can depend strongly on the U, and with the same U two codes differed by a quarter in one of our tests. Real carriers in such a crystal may hop as small polarons, which are left out.", "The remaining notes are on the crystal's structure and ground state.", "r²SCAN binds monovalent Cu in halides too weakly against divalent Cu and the metal, by 0.3 to 0.5 eV for each Cu atom in our tests against measurement. So it makes the real CuCl, CuBr and CuI unstable, and halides with less Cu too stable.", "r²SCAN+U+rVV10 can choose the wrong magnetic order, or give one to a crystal that really has none."], "caution": "Some of these results are doubtful; see the notes after them.", "values": {"electron_mass_mₑ": 6.5, "electron_masses_by_direction_mₑ": {"at 12° from c": 4.3, "at 13° from a": 6.8, "at 15° from the normal to the ac plane": 12}, "electron_density_of_states_mass_mₑ": 4.3, "effective_density_of_conduction_states_at_300_K_per_cm3": 2.3e+20, "distance_to_the_next_conduction_band_of_its_spin_eV": 0.84, "hole_mass_mₑ": 5.1, "hole_masses_by_direction_mₑ": {"at 4° from the normal to the bc plane": 2.4, "along c": 6.4, "normal to the ac plane": "over 50"}, "hole_density_of_states_mass_mₑ": 4.7, "effective_density_of_valence_states_at_300_K_per_cm3": 2.5e+20, "distance_to_the_next_valence_band_of_its_spin_eV": 0.29}, "structure": {"cell": {"a": 5.977, "b": 6.441, "c": 8.19, "alpha": 71.52, "beta": 80.58, "gamma": 83.16}, "sites": [["K", "1a", 0, 0, 0], ["Cu", "2i", 0.4794, 0.5208, 0.8138], ["Ti", "1g", 0, 0.5, 0.5], ["Cl", "2i", 0.0893, 0.5092, 0.7737], ["Cl", "2i", 0.1553, 0.8303, 0.3635], ["Cl", "2i", 0.3557, 0.3038, 0.4538], ["Cl", "2i", 0.5015, 0.7723, 0.9539]], "relaxed_in": "r²SCAN+U+rVV10 (U = 1.4 eV on Ti)", "starting_structure": "a calculated one from the Alexandria database"}, "ground_state": {"method": "r²SCAN+U+rVV10", "program": "dft", "energy_above_hull_meV_per_atom": 40, "magnetic_order": "antiferromagnetic"}, "notes_on_the_results": {"notes": ["Holes: 2.39 mₑ at 4° from the normal to the bc plane, 6.37 along c and 120 normal to the ac plane, with a harmonic mean of 5.14. Their density-of-states mass, with all bands and valleys, is 4.69 mₑ. At the edge's own wavevector, the next band of its spin lies 0.37 eV lower. Among the states within 0.1 eV of the edge, that vertical distance falls to about 0.29 eV.", "The gap of these bands, 0.28 eV, is well under HSE06's, 0.81, but HSE06 can overstate the gaps of such compounds, so either may be the nearer.", "The magnetic cell is twice as large as the crystal's primitive cell. That folds the bands, so the next band can be the same one, brought from another wavevector.", "The remaining notes are on the crystal's structure and ground state.", "The crystal has moments on Cu, which has no U, and in our tests on such compounds so narrow a gap in r²SCAN+U+rVV10 was typically a seventh of HSE06's."], "on_the_method": {"known_error": "We have no test on magnets or on bands as narrow as its electrons' and holes', whose masses depend strongly on the functional and the U, and whose real carriers often hop as small polarons."}}, "run_times": {"this_property": ["r²SCAN+U+rVV10 single point with band energies, 4 runs (24 atoms, 168 k-points, spin-polarised): from 2.0 min (bands at 53 k-points) to 3.9 min (bands at 287 k-points) on 16 vCPUs (Intel Xeon), summing to 12 min.", "BoltzTraP2, band interpolation and Boltzmann transport (24 atoms, 8 bands, 300 irreducible k-points): 3 s on 4 vCPUs (AMD EPYC).", "Together these used 3.2 vCPU-hours."]}}